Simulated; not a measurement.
{"series": "Ions by the loss of NEt2 from Ga(NEt2)X, in the gas", "what_changes": "the ligand X", "about": "These values are gathered from the members' own records, and the series may have further members that aren't given here. A pair of members is compared in the methods that have both. The methods disagree on it if two put it in opposite orders, each by more than any stated margin, and it's otherwise too close to tell if one is within that margin. Signs are counted likewise. A percentage is null where the mean size is within the margin. Agreement between methods doesn't show that they're right.", "quantities": [{"quantity": "the threshold at 0 K of dissociative attachment, with the electron on what is lost, in eV", "methods_and_checks": ["A threshold is the least energy that an electron has to bring for the parts at rest, with no barrier or resonance calculated, and a negative one means that the step gives out energy. Single points in PySCF, in a triple-zeta basis with diffuse functions (quadruple zeta for CCSD(T)), on ωB97X-D3(BJ) structures, with a shared spin–orbit shift and, unless the value is vertical, zero-point energy. A member may never have been made. Each ion has the lowest form that any start reached. Other isomers weren't searched for, and may lie lower. Thresholds of attachment aren't checked against measurements."], "members": [{"member": "e⁻ + GaMe(NEt2) → GaMe + NEt2⁻ (X = Me)", "ωB97M-V": 0.76, "PBE0-D3(BJ)": 0.92, "r²SCAN-D4": 0.94, "B2GP-PLYP-D3(BJ)": 0.94, "CCSD(T)": 0.86}, {"member": "e⁻ + GaCl(NEt2) → GaCl + NEt2⁻ (X = Cl)", "ωB97M-V": 0.06, "PBE0-D3(BJ)": 0.22, "r²SCAN-D4": 0.23, "B2GP-PLYP-D3(BJ)": 0.25, "CCSD(T)": 0.17}, {"member": "e⁻ + Ga(NEt2)2 → Ga(NEt2) + NEt2⁻ (X = NEt2, diethylamido)", "ωB97M-V": 0.29, "PBE0-D3(BJ)": 0.4, "r²SCAN-D4": 0.42, "B2GP-PLYP-D3(BJ)": 0.41}], "agreement": {"margin": 0.05, "all methods": {"on_each_member's_sign": {"agree": 3, "disagree": 0}, "on_each_pair's_order": {"agree": 3, "disagree": 0}}, "PBE0-D3(BJ) against ωB97M-V": {"on_each_member's_sign": {"agree": 3, "disagree": 0}, "on_each_pair's_order": {"agree": 3, "disagree": 0}, "mean_difference": 0.143, "mean_absolute_difference_as_percent_of_the_mean_size": 38.7, "mean_absolute_difference_in_changes_between_members_as_percent_of_their_mean_size": 7.1}, "r²SCAN-D4 against ωB97M-V": {"on_each_member's_sign": {"agree": 3, "disagree": 0}, "on_each_pair's_order": {"agree": 3, "disagree": 0}, "mean_difference": 0.16, "mean_absolute_difference_as_percent_of_the_mean_size": 43.2, "mean_absolute_difference_in_changes_between_members_as_percent_of_their_mean_size": 7.1}, "B2GP-PLYP-D3(BJ) against ωB97M-V": {"on_each_member's_sign": {"agree": 3, "disagree": 0}, "on_each_pair's_order": {"agree": 3, "disagree": 0}, "mean_difference": 0.163, "mean_absolute_difference_as_percent_of_the_mean_size": 44.1, "mean_absolute_difference_in_changes_between_members_as_percent_of_their_mean_size": 10.0}, "CCSD(T) against ωB97M-V": {"on_each_member's_sign": {"agree": 2, "disagree": 0}, "on_each_pair's_order": {"agree": 1, "disagree": 0}, "mean_difference": 0.105, "mean_absolute_difference_as_percent_of_the_mean_size": 25.6, "mean_absolute_difference_in_changes_between_members_as_percent_of_their_mean_size": 1.4}}}, {"quantity": "the threshold at 0 K of dissociative ionisation, in eV", "methods_and_checks": ["A threshold is the least energy that an electron has to bring for the parts at rest, with no barrier or resonance calculated, and a negative one means that the step gives out energy. Single points in PySCF, in a triple-zeta basis with diffuse functions (quadruple zeta for CCSD(T)), on ωB97X-D3(BJ) structures, with a shared spin–orbit shift and, unless the value is vertical, zero-point energy. A member may never have been made. Each ion has the lowest form that any start reached. Other isomers weren't searched for, and may lie lower. The check that follows covers only the members that are marked as within it. On 16 measured thresholds of dissociative ionisation (of halomethanes, three hydrides and three carbonyls), ωB97M-V is off by a mean of 0.25 eV (2.1%), which passes the limit of 3% that was set beforehand, as do its trends."], "members": [{"member": "e⁻ + GaMe(NEt2) → GaMe⁺ + NEt2 + 2 e⁻ (X = Me)", "ωB97M-V": 9.24, "PBE0-D3(BJ)": 9.22, "r²SCAN-D4": 9.27, "B2GP-PLYP-D3(BJ)": 9.37, "CCSD(T)": 9.48}, {"member": "e⁻ + GaCl(NEt2) → GaCl⁺ + NEt2 + 2 e⁻ (X = Cl)", "ωB97M-V": 10.65, "PBE0-D3(BJ)": 10.62, "r²SCAN-D4": 10.67, "B2GP-PLYP-D3(BJ)": 10.76, "CCSD(T)": 10.84}, {"member": "e⁻ + Ga(NEt2)2 → Ga(NEt2)⁺ + NEt2 + 2 e⁻ (X = NEt2, diethylamido)", "ωB97M-V": 8.14, "PBE0-D3(BJ)": 8.08, "r²SCAN-D4": 8.17, "B2GP-PLYP-D3(BJ)": 8.34}], "agreement": {"margin": 0.05, "all methods": {"on_each_member's_sign": {"agree": 3, "disagree": 0}, "on_each_pair's_order": {"agree": 3, "disagree": 0}}, "PBE0-D3(BJ) against ωB97M-V": {"on_each_member's_sign": {"agree": 3, "disagree": 0}, "on_each_pair's_order": {"agree": 3, "disagree": 0}, "mean_difference": -0.0367, "mean_absolute_difference_as_percent_of_the_mean_size": 0.4, "mean_absolute_difference_in_changes_between_members_as_percent_of_their_mean_size": 1.6}, "r²SCAN-D4 against ωB97M-V": {"on_each_member's_sign": {"agree": 3, "disagree": 0}, "on_each_pair's_order": {"agree": 3, "disagree": 0}, "mean_difference": 0.0267, "mean_absolute_difference_as_percent_of_the_mean_size": 0.3, "mean_absolute_difference_in_changes_between_members_as_percent_of_their_mean_size": 0.4}, "B2GP-PLYP-D3(BJ) against ωB97M-V": {"on_each_member's_sign": {"agree": 3, "disagree": 0}, "on_each_pair's_order": {"agree": 3, "disagree": 0}, "mean_difference": 0.147, "mean_absolute_difference_as_percent_of_the_mean_size": 1.6, "mean_absolute_difference_in_changes_between_members_as_percent_of_their_mean_size": 3.6}, "CCSD(T) against ωB97M-V": {"on_each_member's_sign": {"agree": 2, "disagree": 0}, "on_each_pair's_order": {"agree": 1, "disagree": 0}, "mean_difference": 0.215, "mean_absolute_difference_as_percent_of_the_mean_size": 2.2, "mean_absolute_difference_in_changes_between_members_as_percent_of_their_mean_size": 3.5}}}]}